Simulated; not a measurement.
{"formula": "Y2MnPt9", "space_group": "P4/mmm", "property": "plasma frequency and Fermi velocity", "method": {"name": "r²SCAN", "program": "The DFT code and BoltzTraP2 26.3.1", "known_error": "In our tests on 28 metals, its plasma frequencies missed the measured ones by 13% in the median and were mostly too high, most of all in the magnets Fe and FeSn, at 1.7 and 2.6 times the measured."}, "notes": ["BoltzTraP2 interpolated the bands from 4416 irreducible k-points. The sums over the Fermi surface are at 300 K, without spin–orbit coupling. The plasma frequency is Drude's, unscreened. All electrons are taken to have one mean free path λ, which isn't calculated. Correlations that make electrons heavier are left out.", "These are the figures of the magnetic order that is given, and can change much with that order.", "The remaining notes are on the crystal's structure and ground state.", "r²SCAN can give a metal moments that are too large, or that the real one lacks, and can choose the wrong order."], "caution": "The crystal's structure or ground state is in some doubt; see the notes after the results.", "values": {"plasma_frequency_eV": 4.31, "rms_fermi_velocity_1e5_m_per_s": 3.87, "resistivity_times_mean_free_path_1e-16_ohm_m2": 11.9, "lowest_plasma_frequency_eV": 3.49, "highest_plasma_frequency_eV": 4.67, "resistivity_times_mean_free_path_along_best_axis_1e-16_ohm_m2": 10.2, "resistivity_times_mean_free_path_along_worst_axis_1e-16_ohm_m2": 17.4, "spin_polarisation_of_current_percent": -5}, "structure": {"cell": {"a": 4.045, "c": 12.086}, "sites": [["Y", "2g", 0, 0, 0.3282], ["Mn", "1a", 0, 0, 0], ["Pt", "1c", 0.5, 0.5, 0], ["Pt", "2e", 0, 0.5, 0.5], ["Pt", "2h", 0.5, 0.5, 0.328], ["Pt", "4i", 0, 0.5, 0.155]], "relaxed_in": "r²SCAN", "starting_structure": "a calculated one from the Alexandria database"}, "ground_state": {"method": "r²SCAN", "program": "dft", "energy_above_hull_meV_per_atom": 21, "magnetic_order": "ferromagnetic", "kind_of_order_is_decided_in_this_method": false}, "notes_on_the_results": {"notes": ["The plasma frequency is 4.67 eV in the ab plane and 3.49 along c, with a root mean square of 4.31.", "The resistivity times λ is 10.2 × 10⁻¹⁶ Ω m² in the ab plane and 17.4 along c, with a harmonic mean of 11.9.", "The mean plasma frequency is 2.97 eV for the majority spin and 3.13 eV for the minority spin, which add in squares. In these sums the two spins have 0.42 and 0.36 states per eV and atom, with root-mean-square velocities of 3.63 and 4.13 × 10⁵ m/s. With one relaxation time, the current's spin polarisation is 5%, in favour of the minority spin.", "The remaining notes are on the crystal's structure and ground state.", "The magnetic order is undecided, since the lowest states are too close to rank with confidence."]}, "run_times": {"this_property": ["r²SCAN single point with band energies, 27 runs (12 atoms, 512 k-points, spin-polarised): from 22 s (bands at 50 k-points) to 60 s (bands at 320 k-points) on 16 vCPUs, summing to 17 min.", "BoltzTraP2, band interpolation and Boltzmann transport, 5 runs (12 atoms): from 6 s (16 bands, 50 irreducible k-points) to 30 s (18 bands, 1,683 irreducible k-points) on 4 vCPUs (AMD EPYC), summing to 69 s.", "BoltzTraP2, band interpolation and Boltzmann transport (12 atoms, 18 bands, 4,416 irreducible k-points): 1.7 min on 32 vCPUs (AMD EPYC).", "Together these used 5.5 vCPU-hours."]}}